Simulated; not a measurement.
{"formula": "Lu2O3", "space_group": "Ia-3", "property": "relaxed structure and ground state", "method": {"name": "B3LYP", "program": "dft", "in_general": "The crystal is relaxed with density functional theory in a plane-wave PAW code, using B3LYP, a hybrid functional that was fitted to molecules, with a fifth of exact exchange, with spin. DFT starts from a learned potential's guess (PET-MAD or PET-OMat) where that lies near the starting structure, and from the starting structure too where the guess goes far. A few collinear magnetic orders are tried wherever a moment survives, and the relaxation keeps the starting symmetry unless such an order lowers it. All this is at 0 K, for perfectly ordered crystals, without zero-point energy, spin–orbit coupling, a Hubbard U or long-range dispersion forces. Here r²SCAN relaxes each crystal first and searches its magnetic orders. B3LYP then relaxes it again on a coarser k-mesh, and its energy is corrected to the usual mesh by the change that r²SCAN shows between the two. In HSE06, where we tested it, that leaves an error of about 2 meV per atom in an insulator, and up to 20 in a metal. Where both functionals give a crystal no moments and a gap of over 0.15 eV, and r²SCAN shows that the coarser mesh displaces its structure, that is corrected in the same way."}, "values": {"volume_Å3_per_atom": 14.36, "density_g_per_cm3": 9.21, "formation_energy_eV_per_atom": -3.885, "band_gap_eV": 5.63, "least_direct_gap_eV": 5.63, "magnetic_order": "none"}, "structure": {"cell": {"a": 10.472}, "sites": [["Lu", "8a", 0, 0, 0], ["Lu", "24d", 0.2829, 0, 0.25], ["O", "48e", 0.0976, 0.1414, 0.63]], "relaxed_in": "B3LYP", "starting_structure": "a published one from the Crystallography Open Database, whose coordinates are uncertain", "before_relaxation": {"space_group": "Ia-3", "cell": {"a": 10.396}, "sites": [["Lu", "8a", 0, 0, 0], ["Lu", "24d", 0.28, 0, 0.25], ["O", "48e", 0.105, 0.135, 0.63]]}}, "measured": ["Measured at an unlisted temperature: a = 10.396 Å (Bommer, Zeitschrift für anorganische und allgemeine Chemie 241, 273, 1939; COD 1537844). Cells that old were often given in kX units, and so may be 0.2% too short. The relaxed volume is 2.2% larger. Only the cell is compared, since that entry's coordinates are uncertain."], "notes_on_the_results": {"notes": ["Relaxed Lu₂O₃: space group Ia-3, 40 atoms in the primitive cell, 14.36 Å³ per atom, 9.21 g/cm³", "Neighbours: Lu1 has 6 O at 2.26 Å [LuO₆ octahedron, angles 80 to 100°]. Lu2 has 6 O (2 at 2.21, 2 at 2.24 and 2 at 2.31 Å). O has 4 Lu at 2.21 to 2.31 Å. The shortest Lu–Lu distance is 3.47 Å.", "Formation energy: −3.885 eV per atom, from hcp Lu (space group P6_3/mmc, ferromagnetic in the lowest state that our search found in B3LYP, unlike the real metal) and O₂ molecules.", "Magnetism: no moments.", "r²SCAN had relaxed the crystal to 13.89 Å³ per atom.", "Band gap (B3LYP): 5.63 eV, direct, at Γ. On this structure r²SCAN's gap is 4.01 eV, and direct."]}, "run_times": {"this_calculation": ["The learned potential PET-MAD, first guess at the structure, which DFT may not use (40 atoms): 10 s on 4 vCPUs (Intel Xeon).", "r²SCAN single point, 3 runs (40 atoms): from 16 s (2×2×2 k-mesh) to 38 s (3×3×3 k-mesh, spin-polarised) on 4 vCPUs (AMD EPYC), summing to 84 s.", "r²SCAN single point (40 atoms, 5×5×5 k-mesh): 9 s on 16 vCPUs (AMD EPYC).", "r²SCAN relaxation (40 atoms, 3×3×3 k-mesh, 5 steps): 8 s on 16 vCPUs (AMD EPYC).", "B3LYP relaxation (40 atoms, 2×2×2 k-mesh, 5 steps): 53 s on 16 vCPUs (AMD EPYC).", "r²SCAN single point with band energies (40 atoms, 3×3×3 k-mesh, bands at 25 k-points): 14 s on 16 vCPUs (AMD EPYC).", "r²SCAN single point with band energies (40 atoms, 3×3×3 k-mesh, bands at 2 k-points): 16 s on 4 vCPUs (AMD EPYC).", "B3LYP single point (40 atoms, 2×2×2 k-mesh): 17 s on 16 vCPUs (AMD EPYC).", "Together these used 34 vCPU-minutes."]}}